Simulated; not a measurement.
{"material": "amorphous Sn₅₄In₄₆ oxide", "family": "amorphous oxide semiconductors", "design": {"base": "In", "second": "Sn", "second_percent": 54, "third": null, "third_percent": 0, "fourth": null, "fourth_percent": 0}, "nominal_atomic_percent": {"In": 16.61, "O": 63.9, "Sn": 19.49}, "method": "One cell of this glass, which learned potentials quenched from the melt and DFT then relaxed. One cell's values scatter about the glass's. Springs kept the hot anions from pairing. So fast a quench leaves more disorder than a real glass has, and the composition may really crystallise or unmix. VASP then calculated the cells in r²SCAN+rVV10 at one k-point, without spin. A cell counts as relaxed if no force is over 0.15 eV/Å. A learned potential proposes how the ions follow a strain or a field, and directions in which it slides are pinned. That can leave one cell's modulus a fifth too high. The moduli are Voigt's averages, an upper bound. Neighbours are counted within 1.32 times the cation's usual distance to its three nearest anions, and their means are over the cations. The mean bond length averages each kind of bond's median. The formation energy is from the elements' crystals and molecules, whose runs had their own cutoff and k-meshes, with no correction. The electrons' responses are plain r²SCAN's. ε∞ is from our DFT code, by perturbation theory on a 3×3×3 mesh, with the cells as VASP had relaxed them. The ions' part of κ is VASP's, with Born charges from a finite field at one k-point. The spectrum is VASP's, of independent electrons on a 3×3×3 mesh, with the empty bands raised by HSE06's shift. Tauc's line is fitted where α is 30,000 to 200,000 per cm, and no gap is given where it ends well below the cells' lowest transitions. The index is at 633 nm, from our DFT code's ε∞, with that spectrum's dispersion.", "check_against_measurements": {"summary": "Against measurements on dense films and bulk glasses of oxides and oxynitrides, this method's mean error, and its root-mean-square error in a change, were: density 1% low and 5% (45 cases); Young's modulus 18% low and 21% (29 cases); index 1% high and 3% (34 cases); dielectric constant κ 3% low and 37% (76 cases); Tauc gap 13% low and 23% (31 cases, and 1 with no value). Over amorphous materials of all sorts, they were 1% high and 2% for 50 bond lengths, and 1% high and 13% for 53 coordination numbers. No formation energy or thermal conductivity was compared. Those cases had ε∞ from VASP's finite field at one k-point, so the index and κ with our DFT code's ε∞ haven't been compared with measurements.", "properties": {"density": {"bar": "met", "least_change_taken_as_resolved": "12%"}, "Young's modulus": {"bar": "missed, with an error in a change of 21% (23% among films), against a bar of 11% and 64% for predicting no change", "least_change_taken_as_resolved": "26%"}, "refractive index": {"bar": "missed, with an error in a change of 4.1% among films, against a bar of 3.5% and 19% for predicting no change", "least_change_taken_as_resolved": "7%"}, "dielectric constant κ": {"bar": "missed, with an error in a change of 37% (45% among films), against a bar of 15% and 90% for predicting no change", "least_change_taken_as_resolved": "57%"}, "mean bond length": {"bar": "missed, with an error in a change of 2.7% among films, against a bar of 2% and 22% for predicting no change", "least_change_taken_as_resolved": "4%"}, "mean coordination number": {"bar": "missed, with an error in a change of 13% (15% among films), against a bar of 10% and 69% for predicting no change", "least_change_taken_as_resolved": "17%"}}}, "atoms_in_the_cell": {"In": 16, "O": 62, "Sn": 19}, "density_g_per_cm3": 6.958, "youngs_modulus_gpa": 135.378, "mean_coordination": 5.971, "mean_bond_length_angstrom": 2.123, "formation_energy_ev_per_atom": -1.788, "static_dielectric_constant": 16.102, "refractive_index": 2.222, "bulk_modulus_gpa": 131.743, "shear_modulus_gpa": 50.942, "electronic_dielectric_constant": 4.576, "hse06_gap_between_levels_at_gamma_ev": 1.908, "failures": [], "structure_from_the_learned_potential": {"cubic_cell_side_angstrom": 10.691, "positions_angstrom": {"In": [[1.037, 10.321, 7.192], [10.078, 8.06, 1.006], [9.963, 4.646, 6.253], [9.358, 1.164, 0.973], [2.613, 6.759, 6.129], [4.034, 5.135, 8.585], [3.319, 10.468, 4.899], [6.914, 8.876, 10.174], [5.498, 8.177, 6.713], [8.658, 6.404, 3.642], [4.27, 0.541, 8.649], [7.473, 6.023, 9.013], [1.278, 5.112, 3.161], [6.431, 2.721, 9.838], [6.254, 0.731, 6.073], [3.422, 2.862, 0.548]], "O": [[2.529, 10.009, 8.61], [9.498, 8.594, 2.975], [2.308, 3.668, 4.254], [3.236, 4.734, 6.737], [2.832, 2.005, 7.942], [7.737, 4.351, 10.259], [0.498, 1.52, 2.36], [4.932, 4.139, 10.33], [6.37, 5.293, 2.477], [6.177, 6.882, 10.394], [8.12, 0.35, 7.109], [4.988, 9.417, 9.552], [4.1, 9.694, 3.116], [10.09, 2.787, 10.055], [1.887, 8.971, 5.81], [4.048, 1.87, 5.166], [6.168, 0.286, 3.803], [1.297, 7.089, 1.576], [8.408, 3.479, 7.325], [2.331, 4.158, 9.671], [3.53, 6.448, 10.467], [7.016, 7.692, 3.252], [9.56, 2.664, 4.775], [3.385, 1.452, 2.275], [6.71, 2.547, 5.297], [9.4, 7.656, 5.415], [3.626, 4.373, 1.987], [1.996, 1.524, 10.552], [6.533, 6.458, 5.82], [8.738, 3.02, 1.837], [3.87, 7.259, 7.906], [8.9, 6.109, 7.563], [0.818, 4.367, 1.289], [4.252, 7.608, 5.075], [10.384, 5.408, 4.364], [7.967, 1.184, 9.997], [0.792, 6.28, 6.959], [8.867, 7.84, 10.011], [4.632, 10.185, 6.591], [1.555, 1.072, 5.471], [10.573, 10.149, 0.634], [7.159, 8.351, 8.016], [1.347, 7.555, 9.592], [0.009, 1.043, 8.278], [10.119, 10.182, 5.323], [10.469, 5.544, 9.822], [9.289, 6.118, 1.658], [7.093, 9.366, 5.42], [4.33, 6.963, 2.362], [1.448, 9.671, 3.155], [5.015, 4.611, 4.743], [5.925, 2.512, 2.547], [4.969, 1.37, 0.082], [1.814, 7.064, 4.041], [8.701, 0.682, 3.105], [0.723, 3.391, 7.124], [10.209, 8.98, 7.823], [5.835, 1.776, 8.04], [7.904, 4.643, 4.559], [2.838, 9.328, 0.757], [6.024, 4.792, 7.99], [6.827, 9.957, 1.373]], "Sn": [[1.588, 5.786, 0.02], [5.55, 6.473, 3.984], [6.624, 4.398, 6.135], [10.565, 1.113, 4.212], [5.16, 5.683, 0.986], [1.146, 2.585, 8.993], [10.415, 7.087, 8.441], [1.652, 0.205, 1.369], [8.588, 9.079, 6.679], [4.24, 3.171, 3.574], [9.475, 4.429, 0.58], [5.241, 0.5, 2.007], [2.482, 2.929, 6.152], [0.297, 8.489, 4.504], [7.596, 9.603, 3.379], [8.856, 1.782, 8.263], [3.232, 8.399, 9.562], [2.821, 8.212, 2.528], [7.814, 2.779, 3.613]]}}, "structure_relaxed_by_dft": {"cubic_cell_side_angstrom": 10.666, "positions_angstrom": {"In": [[1.036, 10.289, 7.182], [10.061, 8.046, 0.991], [9.944, 4.647, 6.214], [9.321, 1.152, 0.971], [2.61, 6.745, 6.113], [4.026, 5.126, 8.567], [3.318, 10.426, 4.891], [6.914, 8.874, 10.144], [5.484, 8.159, 6.702], [8.635, 6.387, 3.609], [4.259, 0.537, 8.63], [7.451, 6.018, 8.993], [1.303, 5.084, 3.146], [6.41, 2.714, 9.823], [6.222, 0.738, 6.052], [3.4, 2.867, 0.55]], "O": [[2.519, 9.98, 8.597], [9.478, 8.578, 2.96], [2.3, 3.634, 4.247], [3.224, 4.723, 6.722], [2.828, 2.0, 7.931], [7.71, 4.34, 10.235], [0.489, 1.523, 2.358], [4.918, 4.13, 10.319], [6.374, 5.269, 2.487], [6.168, 6.881, 10.388], [8.095, 0.35, 7.077], [4.978, 9.396, 9.542], [4.094, 9.672, 3.093], [10.056, 2.765, 10.039], [1.881, 8.936, 5.798], [4.055, 1.853, 5.168], [6.138, 0.287, 3.801], [1.297, 7.077, 1.565], [8.388, 3.477, 7.31], [2.321, 4.149, 9.641], [3.527, 6.436, 10.454], [6.99, 7.682, 3.232], [9.556, 2.672, 4.761], [3.369, 1.455, 2.282], [6.693, 2.549, 5.278], [9.368, 7.627, 5.396], [3.608, 4.377, 1.999], [1.988, 1.517, 10.523], [6.518, 6.447, 5.819], [8.706, 3.015, 1.826], [3.863, 7.24, 7.891], [8.87, 6.089, 7.535], [0.824, 4.343, 1.278], [4.24, 7.608, 5.056], [10.375, 5.407, 4.326], [7.931, 1.152, 9.972], [0.789, 6.269, 6.931], [8.854, 7.827, 9.976], [4.613, 10.159, 6.592], [1.556, 1.061, 5.461], [10.548, 10.127, 0.626], [7.142, 8.337, 8.005], [1.346, 7.53, 9.561], [10.666, 1.041, 8.246], [10.087, 10.151, 5.311], [10.448, 5.513, 9.783], [9.267, 6.106, 1.633], [7.065, 9.336, 5.402], [4.33, 6.945, 2.359], [1.44, 9.652, 3.149], [5.004, 4.604, 4.74], [5.914, 2.505, 2.529], [4.947, 1.361, 0.084], [1.822, 7.043, 4.021], [8.677, 0.683, 3.112], [0.717, 3.385, 7.103], [10.185, 8.953, 7.803], [5.822, 1.783, 8.02], [7.907, 4.641, 4.563], [2.821, 9.305, 0.753], [6.006, 4.777, 7.983], [6.825, 9.947, 1.367]], "Sn": [[1.585, 5.77, 0.016], [5.541, 6.46, 3.985], [6.623, 4.39, 6.134], [10.543, 1.106, 4.209], [5.165, 5.673, 0.993], [1.133, 2.58, 8.97], [10.384, 7.062, 8.416], [1.645, 0.212, 1.37], [8.564, 9.054, 6.659], [4.238, 3.157, 3.574], [9.453, 4.413, 0.572], [5.225, 0.501, 2.0], [2.48, 2.914, 6.142], [0.293, 8.451, 4.492], [7.575, 9.583, 3.372], [8.82, 1.774, 8.24], [3.228, 8.377, 9.545], [2.821, 8.191, 2.516], [7.801, 2.785, 3.605]]}}, "run_times": ["melt and quench on the learned potential PET-MAD-S 1.6, 6 runs (97 atoms): 2,220 to 4,503 s each on 16 vCPUs (AMD EPYC, Intel Xeon).", "r²SCAN response to a field in our DFT code, 4 runs (97 atoms): 26 to 31 s each on one H100."]}